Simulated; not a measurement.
{"formula": "Co3Sb4O6F6", "space_group": "R3", "property": "effective masses", "method": {"name": "r²SCAN+U without spin–orbit coupling or phonons, as the bare bands' conductivity masses, averaged over each edge's carriers at 300 K", "program": "The DFT code and BoltzTraP2 26.3.1"}, "notes": ["A carrier's mass is the harmonic mean over directions.", "The distance to the next band is the least at one k-point, among the states within 0.1 eV of the edge.", "Spin–orbit coupling on its heavy atoms can change the masses markedly.", "The moments are held in their order, which a real crystal may have lost at 300 K. Another order, even of nearly the same energy, can halve or double a heavy mass.", "These masses can depend strongly on the U, and with the same U two codes differed by a quarter in one of our tests. Real carriers in such a crystal may hop as small polarons, which are left out.", "The remaining notes are on the crystal's structure and ground state.", "In our tests on oxides, the gap in r²SCAN with a U missed measured ones by 0.5 eV on average, and was about as often too wide as too narrow.", "r²SCAN+U can choose the wrong magnetic order, or give one to a crystal that really has none.", "With a U, an order of the d orbitals can distort a crystal far more than it really does."], "caution": "Some of these results are doubtful; see the notes after them.", "structure": {"cell": {"a": 11.526, "c": 7.124}, "sites": [["Co", "9b", 0.0004, 0.5031, 0], ["Sb", "3a", 0, 0, 0.3226], ["Sb", "9b", 0.0954, 0.2143, 0.8966], ["O", "9b", 0.0667, 0.1656, 0.1687], ["O", "9b", 0.1666, 0.0928, 0.8365], ["F", "9b", 0.0161, 0.2551, 0.5331], ["F", "9b", 0.0935, 0.6853, 0.1307]], "relaxed_in": "r²SCAN+U (U = 2.3 eV on Co)", "starting_structure": "a measured one from the Crystallography Open Database"}, "values": {"electron_mass_mₑ": 0.6, "electron_masses_by_direction_mₑ": {"in the ab plane": 0.6, "along c": 0.6}, "electron_density_of_states_mass_mₑ": 0.94, "effective_density_of_conduction_states_at_300_K_per_cm3": 2.3e+19, "distance_to_the_next_conduction_band_of_its_spin_eV": 0.0, "hole_mass_mₑ": 27, "hole_masses_by_direction_mₑ": {"in the ab plane": 26, "along c": 28}, "hole_density_of_states_mass_mₑ": 17, "effective_density_of_valence_states_at_300_K_per_cm3": 1.8e+21, "distance_to_the_next_valence_band_of_its_spin_eV": 0.0}, "ground_state": {"method": "r²SCAN+U", "program": "dft", "energy_above_hull_meV_per_atom": 0, "magnetic_order": "antiferromagnetic"}, "notes_on_the_results": {"notes": ["Two bands of one spin meet at the conduction bottom.", "Two bands of one spin meet at the valence top.", "The magnetic cell is twice as large as the crystal's primitive cell. That folds the bands, so the next band can be the same one, brought from another wavevector.", "The remaining notes are on the crystal's structure and ground state.", "The crystal's relaxation began in space group I-43m with 19 atoms in the primitive cell, and didn't keep that symmetry."], "on_the_method": {"known_error": "We have no test on magnets or on bands as narrow as its holes', whose masses depend strongly on the functional and the U, and whose real carriers often hop as small polarons."}}, "run_times": {"this_property": ["r²SCAN+U single point with band energies, 9 runs (38 atoms, 81 k-points, spin-polarised): from 2.1 min (bands at 1 k-point) to 13 min (bands at 103 k-points) on 16 vCPUs, summing to 65 min.", "BoltzTraP2, band interpolation and Boltzmann transport (38 atoms, 18 bands, 171 irreducible k-points): 10 s on 4 vCPUs (Intel Xeon).", "Together these used 17 vCPU-hours."]}}